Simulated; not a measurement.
{"formula": "LaPd2Ga4", "space_group": "Pnma", "property": "Bader charges", "method": {"name": "r²SCAN, with Bader's analysis of the density", "program": "our DFT code", "known_error": "In our tests on over 100 crystals, our DFT code's and VASP's mean charges of an element differed by 0.01 e in the median, and by about 0.3 e at most, in perchlorates, where our DFT code's match a calculation with all the electrons."}, "notes": ["Sites are numbered by element in the order of the structure's list, and are given only where an element's atoms differ by 0.05 e or more.", "A Bader charge is not an oxidation state: in a salt it's usually smaller, and in an alloy it also counts how the atoms share the space.", "Our own script averages the atoms' charges, and gives any maximum of the density on a bond between two like atoms of a non-metal or metalloid to those atoms.", "Electrons between the atoms, as in an electride, count as an atom's unless the density has a maximum there."], "caution": "The crystal's structure or ground state is in some doubt; see the notes after the results.", "structure": {"cell": {"a": 17.468, "b": 4.276, "c": 6.972}, "sites": [["La", "4c", 0.1215, 0.25, 0.0152], ["Pd", "4c", 0.232, 0.25, 0.5477], ["Pd", "4c", 0.4638, 0.25, 0.8286], ["Ga", "4c", 0.0918, 0.25, 0.5], ["Ga", "4c", 0.3024, 0.25, 0.2324], ["Ga", "4c", 0.3144, 0.25, 0.8464], ["Ga", "4c", 0.4596, 0.25, 0.2419]], "relaxed_in": "r²SCAN", "starting_structure": "a calculated one from the Alexandria database"}, "values": {"mean_charges_e": {"La": 1.53, "Pd": -0.99, "Ga": 0.11}, "charges_of_unlike_sites_e": {"Pd1": -1.05, "Pd2": -0.93, "Ga1": 0.29, "Ga2": 0.07, "Ga3": 0.2, "Ga4": -0.11}, "mean_basin_volumes_Å3": {"La": 22.6, "Pd": 20.9, "Ga": 16.4}}, "ground_state": {"method": "r²SCAN", "program": "our DFT code", "energy_above_hull_meV_per_atom": 38, "magnetic_order": "none"}, "notes_on_the_results": {"notes": ["The remaining notes are on the crystal's structure and ground state.", "The crystal's relaxation moved far from the starting structure."]}, "run_times": {"this_property": ["Our DFT code, r²SCAN single point with Bader charges (28 atoms, 160 k-points): 76 s on 16 vCPUs (Intel Xeon)."]}}